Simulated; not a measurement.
{"conductor": "W (bcc)", "boundary": "Σ35 (513)[11-2] symmetric tilt boundary", "disorientation_deg": 34.0, "series": ["The resistance of grain boundaries in W (bcc): symmetric tilt about [11-2]", "The resistance of the Σ35 (513)[11-2] symmetric tilt boundary in cubic conductors"], "method": "Landauer transmission at zero bias between two semi-infinite perfect crystals, from plane-wave PAW DFT in our DFT code, in r²SCAN, PBEsol, LAK (the meta-GGA of Lebeda, Aschebrock and Kümmel) and PBEsol+SOC (with spin–orbit coupling), all on one structure. The junction's potential comes from a slab of 181 atoms, with about 15 Å or more of each crystal, k-points that span 38 Å or more, a Gaussian smearing of 0.1 eV and no search for lower electronic states. Each crystal's potential comes from a bulk run of its own. The plane waves fade out smoothly around 330 eV in r²SCAN, 330 eV in PBEsol, 570 eV in LAK and 330 eV in PBEsol+SOC. The conductance per area, G, is averaged over the electrons' energies at 300 K, with the atoms at rest, and is summed over 581 inequivalent k-points in r²SCAN, which the program refined. With G₁ and G₂ the perfect crystals' ballistic conductances, the specific resistance is 1/G − (1/G₁ + 1/G₂)/2, a formula that takes the arriving electrons' directions to be randomised. 1 fΩ m² is 10⁻¹⁵ Ω m². In r²SCAN, PBEsol, LAK and PBEsol+SOC we left out the program's second self-consistent run, at 300 K and on refined k-points.", "structure_found_by": "The clean boundary is flat, ordered and at 0 K. 968 trials on interatomic potentials, ranked by the learned potential PET-MAD, proposed its forms. r²SCAN relaxed the best in a periodic bicrystal, whose boundaries are about 13 Å apart, and this is the lowest that ended soundly, or the simplest that ties with it. It was then set between two perfect crystals at r²SCAN's lattice, which were held at the offset of that bicrystal's grains, and r²SCAN relaxed the 19 Å between them again, in a slab with about 7 Å or more of each.", "tests": "On 15 ordered grain boundaries in 11 conductors, 25 Å of each crystal in the slab changed the resistance by at most 0.5%. Relaxing a region about 10 Å thicker around each of those boundaries changed its resistance by at most 2%. As a second code, SIESTA with TBtrans repeated 200 of our smaller ordered boundaries in PBEsol, on the same structures and by the same formula. Of those, 95 had a guest, and 183 were drawn at random. It gave no result on 2 more. Our DFT code's whole resistance differed from SIESTA's by a median 1.3%, and by at most 20%.", "lab_check": "This method missed its lab check. As a share of what measured polycrystals show for each boundary crossed, which is itself uncertain by up to twofold, the median resistance of clean coincidence boundaries was about 90% in Al, 20% in Cu and 20% in Ni. Against less certain measurements it was about 50% in Au and 80% in Mo. Aluminium's coherent twin resisted 9 times as much as in its one measurement, in each of two programs. Earlier studies by this method missed too, as real boundaries in bulk metals resisted more than the calculated ones.", "results": {"r²SCAN": {"specific_resistance_fOhm_m2": 1.34, "conductance_per_fOhm_m2": 0.395, "perfect_crystal's_ballistic_conductance_per_fOhm_m2": 0.836, "percent_of_channels_reflected": 52.8, "program's_estimate_of_the_k_sum's_error_in_the_conductance_percent": 0.8}, "PBEsol": {"specific_resistance_fOhm_m2": 1.25, "conductance_per_fOhm_m2": 0.4277, "perfect_crystal's_ballistic_conductance_per_fOhm_m2": 0.92, "percent_of_channels_reflected": 53.5, "program's_estimate_of_the_k_sum's_error_in_the_conductance_percent": 0.7}, "LAK": {"specific_resistance_fOhm_m2": 1.54, "conductance_per_fOhm_m2": 0.3436, "perfect_crystal's_ballistic_conductance_per_fOhm_m2": 0.731, "percent_of_channels_reflected": 53.0, "program's_estimate_of_the_k_sum's_error_in_the_conductance_percent": 0.7}, "PBEsol+SOC": {"specific_resistance_fOhm_m2": 1.52, "conductance_per_fOhm_m2": 0.3571, "perfect_crystal's_ballistic_conductance_per_fOhm_m2": 0.781, "percent_of_channels_reflected": 54.3, "program's_estimate_of_the_k_sum's_error_in_the_conductance_percent": 0.9}}, "range_across_methods_as_percent_of_their_mean": 20.7, "resistivity_that_one_such_boundary_across_a_line_every_10_nm_would_add_uOhm_cm": {"r²SCAN": 13.4, "PBEsol": 12.5, "LAK": 15.4, "PBEsol+SOC": 15.2}, "copper_calculated_likewise": {"boundary": "Σ5 (210)[001] symmetric tilt boundary", "specific_resistance_fOhm_m2": {"r²SCAN": 0.142, "PBEsol": 0.14, "LAK": 0.146}, "this_boundary's_over_that": {"r²SCAN": 9.4, "PBEsol": 8.9, "LAK": 11}}, "the_boundary": {"about": "In r²SCAN, for the clean boundary in the periodic bicrystal. A bond joins atoms within 3.83 Å. An atom is disturbed if its neighbours lie, as a root mean square, over a tenth of the shortest bond from their places in either grain.", "lattice_constants_A": [3.169, 3.169, 3.169], "energy_J_m2": 2.92, "excess_volume_A3_per_A2": 0.36, "repeat's_area_A2": 59.4, "the_boundary's_plane_is": "no mirror or glide plane", "disturbed_atoms_per_nm2": 33.7, "net_bonds_missing_per_nm2": 11.8, "shortest_distances_A": {"bicrystal": {"W–W": 2.42}, "bulk": {"W–W": 2.74}}}, "its_electrons": {"method": "r²SCAN", "percent_reflected_at_0.15_eV_below_the_Fermi_level_at_it_and_0.15_eV_above": [53, 52, 56], "least_and_most_Bader_charge_e": {"between_the_crystals": {"W": [-0.18, 0.11]}, "in_the_lower_crystal": {"W": 0.01}}}, "structure": {"repeat_in_the_plane_A": [[7.7624, 0.0, 0.0], [-1.2937, 7.6538, 0.0]], "lower_crystal": {"fills_the_heights_below_A": 3.474, "vectors_A": [[-7.7624, 0.0, 0.0], [1.2937, -7.6538, 0.0], [1.2937, -2.4055, 0.2678]], "atoms_A": [["W", 5.161, 5.19, 6.554]]}, "atoms_between_A": [["W", 3.867, 1.037, 3.606], ["W", 3.868, 6.282, 3.87], ["W", 5.164, 3.874, 4.143], ["W", 6.457, 1.468, 4.411], ["W", 6.453, 6.715, 4.674], ["W", -0.017, 4.31, 4.948], ["W", 1.276, 1.906, 5.214], ["W", 1.278, 7.15, 5.484], ["W", 2.571, 4.745, 5.75], ["W", 3.865, 2.343, 6.01], ["W", 3.868, 7.591, 6.286], ["W", 5.162, 5.182, 6.551], ["W", 6.456, 2.785, 6.832], ["W", -0.016, 0.379, 7.085], ["W", -0.019, 5.63, 7.363], ["W", 1.276, 3.231, 7.626], ["W", 2.565, 0.807, 7.886], ["W", 2.565, 6.068, 8.166], ["W", 3.866, 3.663, 8.421], ["W", 5.153, 1.256, 8.674], ["W", 5.174, 6.476, 8.949], ["W", 6.46, 4.096, 9.281], ["W", -0.002, 1.701, 9.509], ["W", -0.027, 6.944, 9.79], ["W", 1.244, 4.556, 10.024], ["W", 2.578, 2.117, 10.237], ["W", 2.554, 7.396, 10.585], ["W", 3.92, 4.988, 10.825], ["W", 5.172, 2.47, 11.085], ["W", 6.445, 0.051, 11.205], ["W", 6.435, 5.4, 11.867], ["W", -0.043, 3.022, 11.967], ["W", 1.345, 0.747, 12.308], ["W", 1.307, 5.988, 12.38], ["W", 2.615, 3.5, 12.417], ["W", 6.539, 0.86, 13.524], ["W", 5.18, 3.321, 13.589], ["W", 3.953, 5.662, 13.778], ["W", 3.89, 0.279, 14.03], ["W", 2.575, 2.536, 14.64], ["W", 1.313, 4.997, 14.744], ["W", 0.005, 7.433, 14.869], ["W", -0.013, 2.282, 15.248], ["W", 6.477, 4.7, 15.441], ["W", 5.193, 7.071, 15.75], ["W", 5.172, 1.83, 16.03], ["W", 3.908, 4.243, 16.3], ["W", 2.6, 6.621, 16.512], ["W", 2.599, 1.328, 16.867], ["W", 1.302, 3.78, 17.118], ["W", 0.003, 6.183, 17.346], ["W", 0.004, 0.935, 17.629], ["W", 6.473, 3.349, 17.893], ["W", 5.188, 5.754, 18.154], ["W", 5.186, 0.501, 18.427], ["W", 3.892, 2.908, 18.705], ["W", 2.599, 5.31, 18.966], ["W", 2.599, 0.045, 19.24], ["W", 1.304, 2.462, 19.51], ["W", 0.01, 4.869, 19.77], ["W", 6.478, 7.268, 20.042], ["W", 6.479, 2.021, 20.303], ["W", 5.185, 4.428, 20.572], ["W", 3.893, 6.832, 20.84], ["W", 3.893, 1.584, 21.115], ["W", 2.601, 3.991, 21.377], ["W", 1.308, 6.397, 21.647], ["W", 1.307, 1.151, 21.917], ["W", 0.013, 3.561, 22.183]], "upper_crystal": {"fills_the_heights_above_A": 22.314, "vectors_A": [[7.7624, 0.0, 0.0], [-1.2937, 7.6538, 0.0], [-1.2937, 2.4055, 0.2678]], "atoms_A": [["W", 1.307, 2.464, 19.501]]}}, "run_times": ["r²SCAN relaxation between two leads, in our DFT code (121 atoms): 21 s on one H100.", "r²SCAN transmission in our DFT code (181 atoms): 369 s on one H100.", "PBEsol transmission in our DFT code (181 atoms): 302 s on one H100.", "LAK transmission in our DFT code (181 atoms): 349 s on one H100.", "PBEsol+SOC transmission in our DFT code (181 atoms): 1,887 s on one H100."]}